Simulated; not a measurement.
{"formula": "Ta2FeRh9", "space_group": "P4/mmm", "property": "electric field gradients and quadrupole couplings", "method": {"name": "r²SCAN", "program": "dft", "known_error": "In our tests on 74 crystals, none a known magnet or with a U, 83 quadrupole couplings lay typically 10% from the measured ones, but small ones can be far off, and in four salts with nearly degenerate d orbitals Fe's Mössbauer splittings were mostly 1.6 to 3 times too large."}, "notes": ["The gradients are for atoms at rest. Vzz is the tensor's principal value of largest size. A coupling is the size of eQVzz/h, for the isotope's tabulated quadrupole moment Q (Stone, IAEA, INDC(NDS)-0833, 2021). A site's number counts its element's sites in the structure's order.", "Spin–orbit coupling is left out, which can move the gradients at and beside Ta. In our tests it moved some heavy elements' by next to nothing, and Bi's in Bi₂Se₃ by over half.", "The gradients are those of the magnetic state, whose order, uneven filling of the orbitals or slight distortion can give a site a gradient or an asymmetry that the structure's symmetry forbids. Where it makes a site's atoms differ, the largest is given. An NQR line leaves out the hyperfine field of that order, which would split it.", "The remaining notes are on the crystal's structure and ground state.", "r²SCAN puts the magnetic metals Cr, Fe and Co too low in energy beside many of their compounds, so one that has been made can seem unstable, most of all where that element is among its competing phases.", "r²SCAN can give a metal moments that are too large, or that the real one lacks, and can choose the wrong order."], "caution": "Some of these results are doubtful; see the notes after them.", "structure": {"cell": {"a": 3.844, "c": 11.478}, "sites": [["Ta", "2g", 0, 0, 0.3292], ["Fe", "1a", 0, 0, 0], ["Rh", "1c", 0.5, 0.5, 0], ["Rh", "2e", 0, 0.5, 0.5], ["Rh", "2h", 0.5, 0.5, 0.3324], ["Rh", "4i", 0, 0.5, 0.1637]], "relaxed_in": "r²SCAN", "starting_structure": "a calculated one from the Alexandria database"}, "values": {"sites": {"Ta": {"Vzz_1e21_V_per_m2": -1.32, "asymmetry": 0.0, "Vzz_axis": "along c", "isotope": "181Ta", "quadrupole_coupling_size_MHz": 101, "highest_NQR_line_MHz": 21.7}, "Fe": {"Vzz_1e21_V_per_m2": 0.7, "asymmetry": 0.0}, "Rh1": {"Vzz_1e21_V_per_m2": null}, "Rh2": {"Vzz_1e21_V_per_m2": -2.92, "asymmetry": 0.28}, "Rh3": {"Vzz_1e21_V_per_m2": -3.26, "asymmetry": 0.0}, "Rh4": {"Vzz_1e21_V_per_m2": -1.56, "asymmetry": 0.86}}}, "ground_state": {"method": "r²SCAN", "program": "dft", "energy_above_hull_meV_per_atom": 11, "magnetic_order": "ferromagnetic", "kind_of_order_is_decided_in_this_method": false}, "notes_on_the_results": {"notes": ["In 10²¹ V/m², Vzz comes out as +0.12 (asymmetry 0.00) at Rh1. That isn't given as a value, since it changes much with the k-points.", "At Ta, a coarser mesh of k-points changes the gradient by 8%.", "By Löwdin's projections, Ta's d orbitals hold 3.83 electrons, and dxy + dx²−y² − (dxz + dyz)/2 − dz² is −0.01, with z along the axis of Vzz. These counts move charge from anions to cations, so they compare only between sites with like neighbours, and to about 0.03 electron. A positive imbalance makes Vzz more positive, but uneven p orbitals, which aren't counted, often outweigh it.", "At Fe, Rh2, Rh3 and Rh4, a coarser mesh of k-points may change the gradient by up to a quarter, or by 0.04 × 10²¹ V/m² where it is small.", "Where the asymmetry is near 1, Vzz's sign and axis say little.", "The remaining notes are on the crystal's structure and ground state.", "The magnetic order is undecided, since the lowest states are too close to rank with confidence."]}, "run_times": {"this_property": ["r²SCAN single point with electric field gradients, 2 runs (12 atoms, spin-polarised): 28 s (486 k-points) and 51 s (1,152 k-points) on 16 vCPUs (AMD EPYC).", "r²SCAN single point (12 atoms, 648 k-points, spin-polarised): 28 s on 16 vCPUs (AMD EPYC).", "Together these used 29 vCPU-minutes."]}}